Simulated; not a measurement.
{"formula": "SrNb6O16", "space_group": "Amm2", "property": "surface energy and band edges", "of": {"face": "(0 1 1)", "terminations": ["O, with Nb2O3 at 1.19 Å beneath it as cut", "O, with O at 0.61 Å and Nb at 0.76 Å beneath it as cut"]}, "method": {"name": "r²SCAN on a slab", "program": "dft"}, "notes": ["The cut breaks 11.4 Nb–O (1.98 to 2.14 Å) bonds per nm², for the two new faces together.", "The slab's two sides differ, so its energy and stress are their means, and any pair of numbers is in the order of the terminations.", "The slab is bare and stoichiometric. A learned potential (PET-OMat) chose its cut.", "The remaining notes are on the crystal's structure and ground state.", "The gap in r²SCAN is typically 20 to 30% too narrow, by our tests."], "caution": "Some of these results are doubtful; see the notes after them.", "structure": {"cell": {"a": 3.862, "b": 10.361, "c": 14.839}, "sites": [["Sr", "2a", 0, 0, -0.0005], ["Nb", "2b", 0.5, 0, 0.1914], ["Nb", "2b", 0.5, 0, 0.4051], ["Nb", "4e", 0.5, 0.1817, 0.8368], ["Nb", "4e", 0.5, 0.1868, 0.5837], ["O", "2a", 0, 0, 0.1747], ["O", "2a", 0, 0, 0.396], ["O", "2b", 0.5, 0, 0.5417], ["O", "2b", 0.5, 0, 0.8864], ["O", "4d", 0, 0.1716, 0.86], ["O", "4d", 0, 0.186, 0.5861], ["O", "4e", 0.5, 0.1242, 0.2879], ["O", "4e", 0.5, 0.1277, 0.0844], ["O", "4e", 0.5, 0.1483, 0.7145], ["O", "4e", 0.5, 0.1926, 0.4451]], "relaxed_in": "r²SCAN", "starting_structure": "a calculated one from the Materials Project", "slab": {"atoms": 69, "thickness_A": 25.5, "surface_cell": {"a": 3.86, "b": 9.05, "gamma": 90.0}}}, "values": {"mean_surface_energy_J_per_m2": null, "ionisation_energy_eV": null, "electron_affinity_eV": null}, "ground_state": {"method": "r²SCAN", "program": "dft", "energy_above_hull_meV_per_atom": 19, "magnetic_order": "none"}, "notes_on_the_results": {"notes": ["As cut, the slab has an electric field inside, from a polar cut or from charge that passes between its sides, and it wasn't relaxed. Another termination of this face needn't have one. Such a field tilts a slab's levels, and makes its energy depend on its thickness. So its figures are unreliable, and none is given as a value."], "on_the_method": {"known_error": "None applies, since it gives no value."}}, "run_times": {"this_property": ["The learned potential PET-OMat, first guess at the structure, which DFT may not use (23 atoms): 14 s on 4 vCPUs (AMD EPYC).", "The learned potential PET-OMat, screening and relaxations of candidate slabs, 5 runs (at most 128 atoms): from 1.8 min (1 face) to 8.6 min (12 faces) on 16 vCPUs, summing to 21 min.", "r²SCAN single point, 24 runs: from 47 s (46 atoms, 12 k-points, cell with vacuum) to 2.2 h (138 atoms, 42 k-points, cell with vacuum) on 16 vCPUs, summing to 6.1 h.", "r²SCAN single point, 7 runs: from 11 s (23 atoms, 54 k-points) to 50 s (46 atoms, 4 k-points, cell with vacuum) on 4 vCPUs (AMD EPYC), summing to 2.8 min.", "r²SCAN relaxation in a fixed cell, 4 runs (cell with vacuum): from 2.9 min (46 atoms, 10 k-points, 6 steps) to 40 min (115 atoms, 5 k-points, 29 steps) on 16 vCPUs (AMD EPYC), summing to 57 min.", "r²SCAN single point with band energies, 2 runs (12 k-points, bands at 21 k-points, cell with vacuum): 3.8 min (69 atoms) and 15 min (115 atoms) on 16 vCPUs (AMD EPYC).", "r²SCAN single point with band energies, 2 runs (23 atoms, bands at 1 k-point): 20 s (32 k-points) and 27 s (54 k-points) on 4 vCPUs (AMD EPYC).", "HSE06 single point with band energies (23 atoms, 54 k-points, bands at 4 k-points): 98 s on 16 vCPUs (AMD EPYC).", "HSE06 single point (46 atoms, 4 k-points, cell with vacuum): 7.5 min on 16 vCPUs (AMD EPYC).", "Together these used 126 vCPU-hours.", "These runs were for 8 cuts of its faces together."]}}